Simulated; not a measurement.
{"formula": "Sr3MgGe2", "space_group": "Ibam", "property": "refractive index and optical absorption", "method": {"name": "r²SCAN by independent particles, moved to HSE06's gap, without excitons, local fields, phonons or spin–orbit coupling", "program": "dft", "known_error": "In our tests on 54 crystals with direct gaps over 1.2 eV, it missed the refractive index measured below the gap by 3% on average, while Abbe numbers were about a quarter too high, and absorption near the edge was often only half the measured."}, "structure": {"cell": {"a": 7.493, "b": 14.792, "c": 6.805}, "sites": [["Sr", "4a", 0, 0, 0.25], ["Sr", "8j", 0.1779, 0.3161, 0], ["Mg", "4b", 0.5, 0, 0.25], ["Ge", "8j", 0.2195, 0.6097, 0]], "relaxed_in": "r²SCAN", "starting_structure": "a calculated one from the Alexandria database"}, "values": {"refractive_index_at_long_wavelengths": 3.72, "electronic_permittivity": 13.8, "refractive_index_at_589_nm": 4.12, "refractive_index_at_589_nm_by_polarisation": {"along a": 4.15, "along b": 4.18, "along c": 4.04}, "birefringence_at_long_wavelengths": 0.193, "birefringence_at_589_nm": 0.139, "abbe_number": null, "onset_of_direct_absorption_at_1_per_μm_eV": 1.11, "onset_above_band_gap_eV": 0.24, "onset_of_direct_absorption_at_10_per_μm_eV": 1.35, "direct_absorption_at_589_nm_per_μm": 56, "efficiency_of_an_ideal_solar_cell_0.5_μm_thick_by_direct_absorption_percent": 23.5}, "ground_state": {"method": "r²SCAN", "program": "dft", "energy_above_hull_meV_per_atom": 70, "magnetic_order": "none"}, "notes_on_the_results": {"notes": ["Every transition is moved up by 0.11 eV, which makes the least direct gap 0.86 eV, as in HSE06. That is also its band gap.", "The transition across r²SCAN's least direct gap, at Γ, is forbidden or nearly so: its Kane energy 2|p|²/m is under 0.01 eV. The first transition at that point whose mean Kane energy is 1 eV or more lies 0.23 eV higher.", "Some polarisation reaches 1 per μm at 1.04 eV, and at 1.22 eV all of them do, a spread of 0.18 eV. By axis, it is first reached at 1.18 eV along a, 1.22 eV along b and 1.04 eV along c.", "Up to 8 eV, the mean ε₂, smoothed by 0.1 eV, has a peak of 21 at 2.0 eV.", "Light of 589 nm lies above the direct gap, so the index there is the real part of a complex one, which we haven't tested and which can change fast with the wavelength. The mean index doesn't rise from 656 nm to 486, where it is 4.74 and 3.19, so it has no Abbe number.", "Sunlight (AM1.5G) offers 52.1 mA/cm² above the band gap of 0.86 eV, of which a film 500 nm thick on a mirror, with no reflection at its front, absorbs 44.4. With only the radiative loss of a perfect absorber with that gap, a film's efficiency would be 23.5%.", "The onsets share the error of HSE06's gap. In our tests on 27 semiconductors to which it gave under 1 eV, HSE06 missed the measured gap by 0.2 eV on average.", "The remaining notes are on the crystal's structure and ground state.", "At its size, the gap in r²SCAN is typically 20 to 40% too narrow, by our tests, and can be under half the real one."]}, "run_times": {"this_property": ["HSE06 single point with band energies (12 atoms, 48 k-points, bands at 9 k-points): 34 s on 16 vCPUs (AMD EPYC).", "r²SCAN single point with independent-particle optics (12 atoms, 96 k-points, 48-point k-mesh for the optics, 164 bands, k·p interpolation between the k-points): 98 s on 4 vCPUs (AMD EPYC).", "r²SCAN single point with independent-particle optics (12 atoms, 96 k-points, 1 k-point for the optics, 50 empty bands): 32 s on 4 vCPUs (AMD EPYC).", "Together these used 18 vCPU-minutes."]}}